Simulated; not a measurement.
{"formula": "BaSe2", "space_group": "C2/c", "property": "point defect", "of": {"defect": "N on Se's site"}, "method": {"name": "r²SCAN+rVV10 supercell at one k-point, searched from several starting structures in PBEsol, corrected for its size, and set against HSE06's band edges", "program": "VASP 6.6.1, with our DFT code for the band edges and the permittivity, and pydefect 0.10.1 for the correction", "known_error": "Twenty-four acceptors' levels were 0.26 eV from measured ones on average, and mostly too deep; formation energies were 0.5 eV off for Schottky and Frenkel pairs, nearly all in halides, and a like calculation of neutral oxygen vacancies was 0.8 eV off."}, "notes": ["Charges from +1 to −1 were calculated, in a supercell of 48 atoms whose images lie 9.9 Å apart. There, at one mean-value k-point, away from Γ, VASP relaxed twelve defect structures with PBEsol, and then, with r²SCAN+rVV10, the best at each charge that the defect held. A relaxation stops, often at its first step in the second functional, once it is predicted to gain under 4 meV more in the first or 8 meV in the second, and that gain is counted. One that runs out of steps may have up to 50 meV left. The size correction (after Kumagai and Oba) uses a static permittivity of 8.4 to 13.5 by axis.", "N₂ is taken as no richer than at 1000 K and 1 bar, and all else is at 0 K.", "Each charge's spin was chosen at a k-point that splits degenerate levels, and in PBEsol unless another came close there, so a higher one may be the true one. Only the nearest neighbours are listed, so longer bonds may be left out."], "caution": "The crystal's structure or ground state is in some doubt; see the notes after the results.", "structure": {"cell": {"a": 9.775, "b": 4.915, "c": 9.314, "beta": 117.87}, "sites": [["Ba", "4e", 0, 0.1279, 0.25], ["Se", "8f", 0.1567, 0.3711, 0.0271]], "relaxed_in": "r²SCAN+rVV10", "starting_structure": "a measured one from the Crystallography Open Database"}, "values": {"host_band_gap_eV": 1.64, "stable_charges": [1, 0, -1], "transition_levels": [{"charges": "+1/0", "above_valence_band_eV": 0.66, "below_conduction_band_eV": 0.98}, {"charges": "0/-1", "above_valence_band_eV": 1.14, "below_conduction_band_eV": 0.5}], "formation_energy_with_fermi_level_at_valence_band_top_eV": {"+1": 3.46, "0": 4.12, "-1": 5.26}, "formation_energy_with_fermi_level_in_mid_gap_eV": 4.12, "growth_for_these_energies": {"favours_the_defect": "most", "chemical_potentials_from_elements_at_0_K_eV": {"N": -1.03, "Se": -0.14}, "in_equilibrium_with": ["the phases into which the crystal would decompose, in its place", "N₂ gas at 1000 K and 1 bar", "solid BaSe from the Materials Project", "solid BaSe₃ from the Materials Project"]}, "unpaired_electrons": {"+1": 2, "0": 1, "-1": 0}, "capture_of_a_carrier": {"charge_before": -1, "captures": "hole", "zero_phonon_line_eV": 1.14, "relaxation_energy_eV": 0.5, "mean_phonon_energy_meV": 24, "huang_rhys_factor": 20.9, "classical_barrier_to_nonradiative_capture_eV": 0.21, "emission_peak_if_radiative_eV": 0.65, "emission_width_at_300_K_eV": 0.39}}, "ground_state": {"method": "r²SCAN+rVV10", "program": "our DFT code", "energy_above_hull_meV_per_atom": 11, "magnetic_order": "none"}, "notes_on_the_results": {"notes": ["Aligned by the mean electrostatic potential, HSE06's valence-band top lies 0.34 eV below r²SCAN+rVV10's, and its conduction-band bottom 0.30 eV above r²SCAN+rVV10's, whose gap is 1.00 eV with the supercell's settings. Unless it is said below, a deep level stays put while those edges move, so its depth changes by that edge's shift.", "At a charge of −1, it has 2 Se at 1.95 to 1.98 Å, where Se had 1 Se at 2.42 Å, and lies 1.5 Å off the site, and one Se atom has moved 1.9 Å towards the defect's site. At a charge of 0, with one unpaired electron and 59% of the atoms' spin on one N, it has 2 Se at 1.87 to 1.94 Å, where Se had 1 Se at 2.42 Å, and lies 1.4 Å off the site, and one Se atom has moved 1.9 Å towards the defect's site. At a charge of +1, with two unpaired electrons and 68% of the atoms' spin on one N, it has 1 Se at 1.75 Å, where Se had 1 Se at 2.42 Å, and lies 0.6 Å off the site.", "These energies put the crystal 11 meV per atom above its competing phases of other formulas, which is within the functional's error, so it is taken as level with them, which narrows the chemical potentials' range or fixes them.", "At a charge of −1 the defect can capture a hole from the valence-band top, which frees 1.14 eV. The atoms then move, by 5.1 amu^½ Å in mass-weighted distance, and give 0.50 eV to phonons, so the emission peaks at 0.65 eV. Of that relaxation, 0.11 eV is the correction for the cell's size, mostly for the ions' polarisation beyond it. The motion and its forces are only those within the cell. By the forces that set off that motion, the phonons' mean energy is 24 meV, and so the Huang–Rhys factor is 21. That makes the band 0.26 eV wide at half its height in the cold, and 0.39 eV at 300 K. The two states' parabolas cross 0.21 eV up, which is the classical barrier to capture without light. Any error in HSE06's gap passes into these energies. Stiff modes rule the phonons' mean energy, so the Huang–Rhys factor is a lower bound. In our tests in GaN, this method's emission peaks were 0.15 to 0.9 eV too low.", "The remaining notes are on the crystal's structure and ground state.", "At its size, the gap in r²SCAN+rVV10 is typically 20 to 40% too narrow, by our tests, and can be under half the real one."]}, "run_times": {"this_property": ["Our DFT code, r²SCAN single point, 2 runs (6 atoms): 7 s (60 k-points) and 14 s (240 k-points) on 4 vCPUs (AMD EPYC).", "Our DFT code, r²SCAN single point with band energies, 5 runs (6 atoms): from 6 s (60 k-points, bands at 15 k-points) to 15 s (60 k-points, bands at 103 k-points) on 4 vCPUs (AMD EPYC), summing to 53 s.", "Our DFT code, HSE06 single point with band energies (6 atoms, 81 k-points, bands at 7 k-points): 2.0 min on 16 vCPUs (AMD EPYC).", "Our DFT code, r²SCAN DFPT Γ-point phonons, permittivity and Born charges with their ground state (6 atoms, 120 k-points, 800-point k-mesh for the density and further k-points of its own for the field's response): 2.3 min on 16 vCPUs (AMD EPYC).", "pydefect, finite-size charge corrections, 11 runs: 2 to 3 s each on 4 vCPUs (AMD EPYC), summing to 24 s.", "Its runs, timed or not, include those on the perfect crystal, and any on an element, but not those behind its hull of competing phases."]}}